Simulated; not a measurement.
{"formula": "SrS", "space_group": "Fm-3m", "property": "the electronic and static permittivities, Born charges and optical vibrations at Γ", "method": {"name": "the dielectric response, starting from the crystal as relaxed in revPBE", "program": "our DFT code", "run_in": "revPBE", "as_run": ["Our DFT code calculated the response to a field and the vibrations at Γ by perturbation theory in revPBE, for the relaxed crystal."], "by_quantity": ["birefringence: revPBE, of the electrons alone, at long wavelengths; in size", "refractive index: revPBE, of the electrons alone, at long wavelengths"], "in_general": "Perturbation theory gives the electronic permittivity and, except in most magnets, the Born charges. Where it can't take the ground state's functional, another stands in. Harmonic vibrations give the ions' part. Against measurements, r²SCAN's electronic permittivity was typically 5% off (HSE06's 2%), at worst 31% high or 66% low, and the top frequency 3%. Across 120 crystals, r²SCAN's static permittivity was typically 4% off below 20, and 21% above. Our DFT code gives the electrons' response and force constants. A repeat uses VASP. Our own scripts take slopes where runs give only forces or Berry phases, impose symmetry and sum rules, find the modes, and apply Gonze and Lee's formulas."}, "notes": ["Our DFT code calculated the response to a field and the vibrations at Γ by perturbation theory in revPBE, for the relaxed crystal."], "values": {"electronic_permittivity": 4.5, "static_permittivity": 12.5, "refractive_index": 2.121, "birefringence": 0, "lowest_optical_vibration_at_Γ_in_cm⁻¹": 162, "highest_vibration_at_Γ_without_the_longitudinal_shift_in_cm⁻¹": 162, "highest_vibration_at_Γ_with_the_longitudinal_shift_in_cm⁻¹": 271}, "structure": {"cell": {"a": 6.117}, "sites": [["Sr", "4a", 0, 0, 0], ["S", "4b", 0.5, 0.5, 0.5]], "relaxed_in": "revPBE", "starting_structure": "a measured one from the Crystallography Open Database"}, "notes_on_the_results": {"notes": ["Electronic permittivity ε∞, with the ions held: 4.50. Well below the gap and above the vibrations, the mean gives a refractive index of 2.121.", "Born charges in e, as means over directions: Sr +2.40, S −2.40.", "Static permittivity, with the ions free and the cell held: 12.5. The ions' part comes from the vibration at 162 cm⁻¹, whose kinetic energy is 73% S and 27% Sr.", "Optical vibrations at Γ, without the longitudinal shift, in cm⁻¹: 162* (×3). Those marked * are infrared-active. With the field that a long polar wave brings, the highest frequency in any direction is 271 cm⁻¹."]}, "run_times": {"this_calculation": ["Our DFT code, revPBE DFPT Γ-point phonons, permittivity and Born charges with their ground state (2 atoms, 6×6×6 k-mesh, 6×6×6 k-mesh for the field's response in a reduced basis): 6 s on 4 vCPUs (Intel Xeon)."]}}